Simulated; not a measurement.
{"formula": "Mg2Ta2O7", "space_group": "P-1", "property": "surface energy and band edges", "of": {"face": "(1 0 0)", "termination": "Mg, with O at 0.47 Å beneath it as cut"}, "method": {"name": "r²SCAN on a slab, with HSE06 for the band edges that are marked so", "program": "dft", "known_error": "In our tests on ten faces, ionisation energies were on average 0.4 eV off in HSE06 and 0.8 in r²SCAN, and up to 1.1 and 1.7 too low (MgO), and seven faces' affinities 0.3 and 0.4 eV off on average, and up to 0.9 and 1.2; the surface energy is untested."}, "notes": ["The cut breaks 14.8 Mg–O (1.96 to 2.01 Å) bonds per nm², for the two new faces together.", "The slab is bare and stoichiometric. A learned potential (PET-OMat) chose its cut and starting positions, from which r²SCAN relaxed it, with its middle held. A reconstruction may have been missed.", "The values leave out spin–orbit coupling.", "The remaining notes are on the crystal's structure and ground state.", "In a wide-gap oxide of Ti, V, Nb, Ta, Mo or W, the gap in r²SCAN is typically 0 to 15% below the measured edge of absorption, by our tests."], "caution": "Some of these results are doubtful; see the notes after them.", "values": {"surface_energy_J_per_m2": 0.99, "ionisation_energy_eV": 7.08, "electron_affinity_eV": 2.59, "ionisation_energy_hse06_eV": 7.87, "electron_affinity_hse06_eV": 2.29, "gap_at_face_eV": 4.48, "tensile_surface_stress_averaged_over_directions_N_per_m": -0.4, "outer_atoms_move_out_from_slab_middle_A": {"Mg": -0.79}}, "structure": {"cell": {"a": 5.26, "b": 5.095, "c": 5.429, "alpha": 102.3, "beta": 101.92, "gamma": 92.88}, "sites": [["Mg", "2i", 0.034, 0.3414, 0.252], ["Ta", "2i", 0.4194, 0.2073, 0.8087], ["O", "1f", 0.5, 0, 0.5], ["O", "2i", 0.1254, 0.3201, 0.6163], ["O", "2i", 0.2594, 0.9268, 0.9398], ["O", "2i", 0.3279, 0.4743, 0.1276]], "relaxed_in": "r²SCAN", "starting_structure": "a guess, made by putting other elements into another crystal's structure, and relaxing or resizing it with learned potentials", "slab": {"atoms": 33, "thickness_A": 15.4, "surface_cell": {"a": 5.09, "b": 5.43, "gamma": 77.7}}}, "ground_state": {"method": "r²SCAN", "program": "dft", "energy_above_hull_meV_per_atom": 41, "magnetic_order": "none"}, "notes_on_the_results": {"notes": ["Relaxing forms new Mg–O bonds of 1.96 Å in place of severed ones.", "It moves Mg atoms by up to 1.1 Å, so the values are of a face that has rearranged, and may no longer end as it was cut.", "The surface stress isn't converged with thickness: a thinner slab gives -0.2 N/m.", "The remaining notes are on the crystal's structure and ground state.", "The crystal's relaxation began in space group P-1 with 22 atoms in the primitive cell, and ended within 0.03 Å of a smaller cell in that group."]}, "run_times": {"this_property": ["The learned potential PET-OMat, first guess at the structure, which DFT may not use (11 atoms): 12 s on 4 vCPUs (AMD EPYC).", "The learned potential PET-OMat, screening and relaxations of candidate slabs, 4 runs (at most 128 atoms): from 63 s (1 face) to 7.5 min (15 faces) on 16 vCPUs (AMD EPYC), summing to 11 min.", "r²SCAN relaxation in a fixed cell, 8 runs (cell with vacuum): from 11 s (22 atoms, 12 k-points, 6 steps) to 44 s (55 atoms, 12 k-points, 10 steps) on 16 vCPUs (AMD EPYC), summing to 3.0 min.", "r²SCAN single point, 8 runs: from 9 s (11 atoms, 80 k-points) to 24 s (22 atoms, 16 k-points, cell with vacuum) on 4 vCPUs (AMD EPYC), summing to 1.9 min.", "r²SCAN single point, 7 runs (cell with vacuum): from 10 s (33 atoms, 16 k-points) to 25 s (66 atoms, 8 k-points) on 16 vCPUs (AMD EPYC), summing to 1.8 min.", "r²SCAN single point with band energies, 4 runs (cell with vacuum): from 24 s (33 atoms, 16 k-points, bands at 38 k-points) to 44 s (66 atoms, 8 k-points, bands at 22 k-points) on 16 vCPUs (AMD EPYC), summing to 2.3 min.", "r²SCAN single point with band energies, 2 runs (11 atoms, bands at 1 k-point): 6 s (36 k-points) and 8 s (48 k-points) on 4 vCPUs (AMD EPYC).", "HSE06 single point with band energies (11 atoms, 36 k-points, bands at 5 k-points): 12 s on 16 vCPUs (AMD EPYC).", "HSE06 single point, 3 runs (cell with vacuum): from 21 s (22 atoms, 9 k-points) to 45 s (44 atoms, 6 k-points) on 16 vCPUs (AMD EPYC), summing to 91 s.", "Together these used 5.5 vCPU-hours.", "These runs were for 4 cuts of its faces together."]}}